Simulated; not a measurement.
{"formula": "Ba4As2Se", "space_group": "Fd-3m", "property": "lattice thermal conductivity", "of": {"temperature_K": 600}, "method": {"name": "the phonons' Boltzmann equation with three-phonon, four-phonon and isotope scattering, and wave-like tunnelling between branches, on forces from r²SCAN+rVV10", "program": "The DFT code, phono3py 4.13 and FourPhonon 1.3, with our own scripts for the force constants", "known_error": "In our tests near 300 K, some in PBEsol, crystals that were too anharmonic for this method or had imaginary modes came out at 0.3 to 4 times the measured value."}, "notes": ["The crystal is taken as perfectly ordered, and any mixing of its elements on one kind of site, as in a solid solution, would usually lower the conductivity, and greatly if their masses differ widely.", "Wavevectors q are in the reciprocal axes of the conventional cell.", "The remaining notes are on the crystal's structure and ground state.", "The gap in r²SCAN+rVV10 is typically 20 to 30% too narrow, by our tests."], "caution": "Some of these results are doubtful; see the notes after them.", "values": {"conductivity_W_per_m_K": null}, "structure": {"origin_choice": 2, "cell": {"a": 13.628}, "sites": [["Ba", "32e", 0.2384, 0.2384, 0.2384], ["As", "16c", 0, 0, 0], ["Se", "8b", 0.375, 0.375, 0.375]], "relaxed_in": "r²SCAN+rVV10", "starting_structure": "a calculated one from the Alexandria database"}, "ground_state": {"method": "r²SCAN+rVV10", "program": "dft", "energy_above_hull_meV_per_atom": 126, "magnetic_order": "none"}, "notes_on_the_results": {"notes": ["The conductivity isn't settled, since in displacements as large as thermal motion's at 600 K the cubic forces are 31.4% of the harmonic ones, and we trust force constants of the lattice at rest only up to 30%. Its phonons' widths are on average 3.4% of their frequencies. The fitted force constants give no imaginary phonon.", "The solution itself came to 0.94 W/(m K), as a mean over directions. That and the figures below may be far off, and count as no values. In our tests, crystals that were too anharmonic mostly came out at 0.4 to 0.9 times their measured conductivities, but CuI at 4 times. The force constants were fitted to the forces in 44 randomly displaced supercells, with Born charges found by perturbation theory with r²SCAN.", "The heat capacity is 0.91 MJ/(m³ K). In displacements as large as classical thermal motion's, the cubic forces are 31% of the harmonic ones. The strongest bonds set that figure, which says little of a loosely held atom. Over all the modes, most of which carry little heat, the phonons' widths are on average 3.4% of their frequencies. Four-phonon collisions make 13% of the scattering of those that carry the heat.", "Half of the heat is carried by phonons below 30 cm⁻¹, and nine tenths below 83, in a spectrum that reaches 171. Half is carried by free paths of over 8.5 nm, in modes that hold 3.5% of the heat capacity. Half is carried by phonons that are faster than 1.4 km/s, and half by those that live longer than 5.8 ps. These medians follow whichever modes still carry the heat, so more scattering can raise them.", "By frequency, 31% of the heat is carried below 20 cm⁻¹, and from there, in steps of 10 cm⁻¹, the shares are 19, 9, 11, 11, 5, 3, 4 and 3%, with 4% above 100. By branch, counted from the lowest at each wavevector, the first 6 carry 14, 20, 17, 2, 7 and 7%, and the other 36 together 32%.", "These are the 8 modes with the largest shares of the heat on this mesh of 729 wavevectors, each with its number of equivalent wavevectors, its frequency, speed and lifetime, and their joint share: branch 3 at q = (1/9, 1/9, 1/9), ×8, 15 cm⁻¹, 3.1 km/s, 35 ps, 5.8%; branch 3 at q = (1/3, 1/9, 1/9), ×24, 26 cm⁻¹, 2.7 km/s, 10 ps, 2.9%; branch 3 at q = (2/9, 2/9, 0), ×12, 23 cm⁻¹, 2.8 km/s, 14 ps, 2.2%; branch 3 at q = (2/9, 0, 0), ×6, 15 cm⁻¹, 2.7 km/s, 24 ps, 2.1%; branch 1 at q = (1/3, 1/9, 1/9), ×24, 10 cm⁻¹, 1.6 km/s, 20 ps, 1.9%; branch 2 at q = (2/9, 2/9, 0), ×12, 11 cm⁻¹, 1.5 km/s, 40 ps, 1.8%; branch 2 at q = (1/3, 1/9, 1/9), ×24, 12 cm⁻¹, 1.3 km/s, 26 ps, 1.7%; branch 2 at q = (1/3, 1/3, 1/9), ×24, 16 cm⁻¹, 1.6 km/s, 18 ps, 1.7%. The modes nearest Γ also stand for the longer waves that the mesh misses, so their shares, and those of the lowest frequencies, depend on the mesh.", "It would be 14% higher without four-phonon scattering, the same with one isotope of each element, and 4% lower by relaxation times, which treat every collision as resisting the flow. Tunnelling between modes gives 18% of it, or 0.17 W/(m K), which is left out of the shares of the heat above. Our own correction for the longest sound waves, which phono3py's mesh samples poorly, gives 6% of the conductivity. In grains of 100 nm, whose walls scatter every phonon, it is 0.81 W/(m K), or 86% as much. That includes 0.17 W/(m K) of tunnelling, which was calculated again with the walls' scattering added to the modes' widths. Of the heat in those grains, tunnelling aside, half is carried below 38 cm⁻¹ and nine tenths below 87, and the lowest three branches carry 45%. Tunnelling isn't calculated again for the mean values without four-phonon scattering and with one isotope of each element, but is held at 0.17 W/(m K).", "By the fitted force constants, the lowest optical mode at Γ is 33 cm⁻¹, with 66% of its kinetic energy on Ba and 34% on As; and the lowest mode of the waves that double the cell, at L, is 18 cm⁻¹, moving the atoms mostly across the wavevector, with 73% of its kinetic energy on Ba and 21% on As. Under 40 cm⁻¹ the fit can be off by tens of cm⁻¹, and can hide a weak instability. A mode can be low because its atoms are heavy, so these shares needn't show which atom is held most loosely.", "A separate calculation of its harmonic spectrum, by frozen waves, found no imaginary mode at its own wavevectors."]}, "run_times": {"this_property": ["Drawing of randomly displaced supercells: 1 s on 4 vCPUs (AMD EPYC).", "r²SCAN+rVV10 single point, 48 runs: from 9 s (42 atoms, 4 k-points) to 51 s (70 atoms, 2×2×2 k-mesh) on 16 vCPUs, summing to 14 min.", "r²SCAN DFPT permittivity and Born charges with their ground state (14 atoms, 4×4×4 k-mesh, further k-points of its own for the field's response): 24 s on 16 vCPUs (AMD EPYC).", "phono3py and FourPhonon, phonon Boltzmann transport with three-phonon scattering and randomly sampled four-phonon processes, after a fit of force constants to given forces (14 atoms, 729 three-phonon q-points): 98 s on 16 vCPUs (AMD EPYC).", "Together these used 4.3 vCPU-hours."]}}